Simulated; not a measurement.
{"formula": "ScGe3", "space_group": "Cmcm", "property": "plasma frequency and Fermi velocity", "method": {"name": "r²SCAN", "program": "The DFT code and BoltzTraP2 26.3.1", "known_error": "In our tests on 28 metals, its plasma frequencies missed the measured ones by 13% in the median and were mostly too high, most of all in the magnets Fe and FeSn, at 1.7 and 2.6 times the measured."}, "notes": ["BoltzTraP2 interpolated the bands from 1629 irreducible k-points. The sums over the Fermi surface are at 300 K, without spin–orbit coupling. The plasma frequency is Drude's, unscreened. All electrons are taken to have one mean free path λ, which isn't calculated. Correlations that make electrons heavier are left out."], "structure": {"cell": {"a": 3.878, "b": 19.889, "c": 3.831}, "sites": [["Sc", "4c", 0, 0.0812, 0.25], ["Ge", "4c", 0, 0.4585, 0.25], ["Ge", "4c", 0, 0.6865, 0.25], ["Ge", "4c", 0, 0.812, 0.25]], "relaxed_in": "r²SCAN", "starting_structure": "a calculated one from the Alexandria database"}, "values": {"plasma_frequency_eV": 5.31, "rms_fermi_velocity_1e5_m_per_s": 7.96, "resistivity_times_mean_free_path_1e-16_ohm_m2": 14.9, "lowest_plasma_frequency_eV": 3.44, "highest_plasma_frequency_eV": 6.16, "resistivity_times_mean_free_path_along_best_axis_1e-16_ohm_m2": 11.6, "resistivity_times_mean_free_path_along_worst_axis_1e-16_ohm_m2": 29.1}, "ground_state": {"method": "r²SCAN", "program": "dft", "energy_above_hull_meV_per_atom": 63, "magnetic_order": "none"}, "notes_on_the_results": {"notes": ["The plasma frequency is 6.16 eV along c, 5.90 along a and 3.44 along b, with a root mean square of 5.31.", "The resistivity times λ is 11.6 × 10⁻¹⁶ Ω m² along c, 12.4 along a and 29.1 along b, with a harmonic mean of 14.9."]}, "run_times": {"this_property": ["r²SCAN single point with band energies (8 atoms, 280 k-points, bands at 98 k-points): 16 s on 4 vCPUs (AMD EPYC).", "r²SCAN single point with band energies, 6 runs (8 atoms, 280 k-points): from 7 s (bands at 265 k-points) to 16 s (bands at 1,629 k-points) on 16 vCPUs (AMD EPYC), summing to 67 s.", "BoltzTraP2, band interpolation and Boltzmann transport, 4 runs (8 atoms, 5 bands): from 9 s (265 irreducible k-points) to 19 s (1,629 irreducible k-points) on 4 vCPUs (AMD EPYC), summing to 48 s.", "Together these used 22 vCPU-minutes."]}}